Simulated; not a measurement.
{"formula": "UAl2Si", "space_group": "P4/mmm", "property": "magnetic ground state among collinear orders", "method": {"name": "r²SCAN", "program": "dft", "known_error": "On compounds of Ce, Yb and the actinides in our tests, it told rightly whether a magnet has a net moment or is an antiferromagnet in 29 of 41, and gave moments to 30 of 43 that have no magnetic order. Its competing phases and elements may have used any of our builds. Put on one zero, their energies agreed within 0.13 meV per atom in nine of ten, but about one magnetic run in fifty ended in another state."}, "notes": ["The moments are spins alone, and a site's is that within a sphere whose radius is about 0.4 of its atom's shortest bond.", "The values with spin–orbit coupling rest on a further run, with no atom moved and the spins started along c. All the others leave it out. A small change in an actinide's spin doesn't show that the coupling matters little.", "A partly filled 5f shell has several states in r²SCAN, and a calculation can end in one that is up to 0.1 eV per atom above the lowest, with another gap and another ranking of the magnetic orders. In our tests, r²SCAN's volumes for metals with moments on uranium ran from 4% too small to 7% too large.", "The moments on uranium are the spins alone, without the orbital moment, which opposes the spin and is usually as large or larger. The real moments on uranium, and their order, may be quite different, and in many such metals they vanish.", "The fillings of the 5f orbitals in these states weren't compared, so some of the difference between them may not be a coupling of the spins.", "DFT can miss strong correlation in the 5f bands of uranium, so the real states at the Fermi level may be quite different.", "r²SCAN can give a metal moments that are too large, or that the real one lacks, and can choose the wrong order."], "caution": "Some of these results are doubtful; see the notes after them.", "values": {"magnetic_order": "antiferromagnetic", "kind_of_order_is_decided_in_this_method": true, "net_moment_μB_per_formula_unit": 0.0, "site_moments_μB": {"U": [1.99, -1.99]}, "with_spin_orbit": {"sizes_of_spin_moments_μB": {"U": 1.83}}, "without_it_on_the_same_k_points": {"sizes_of_spin_moments_μB": {"U": 1.99}}, "list_of_orders": [{"order": "the ground state's order (spins opposed in all of the U–U pairs at 4.13 Å and all at 4.36 Å)", "energy_meV_per_magnetic_atom": -131}, {"order": "spins opposed in half of the U–U pairs at 4.13 Å and all at 4.36 Å", "energy_meV_per_magnetic_atom": -102}, {"order": "spins opposed in all of the U–U pairs at 4.13 Å and none at 4.36 Å", "energy_meV_per_magnetic_atom": -60}, {"order": "spins opposed in half of the U–U pairs at 4.13 Å and none at 4.36 Å", "energy_meV_per_magnetic_atom": -32}, {"order": "parallel spins", "energy_meV_per_magnetic_atom": 0}]}, "structure": {"cell": {"a": 4.121, "c": 4.304}, "sites": [["U", "1a", 0, 0, 0], ["Al", "2e", 0, 0.5, 0.5], ["Si", "1c", 0.5, 0.5, 0]], "relaxed_in": "r²SCAN", "starting_structure": "a calculated one from the Alexandria database"}, "ground_state": {"method": "r²SCAN", "program": "dft", "energy_above_hull_meV_per_atom": 0}, "notes_on_the_results": {"notes": ["By their coarse meshes of k-points, the list's energies can be several meV off.", "Spins are opposed in all of the U–U pairs at 4.12 Å and in all at 4.30 Å. The spins form alternating (111) layers, 2.4 Å apart.", "This is the lowest state found from seven collinear starts. The list's distances and energies, per U, are from rougher runs with fewer k-points, on the structure relaxed from parallel spins. With the two compared states relaxed and with the full k-points, this state lies 131 meV per U below parallel spins. The list leaves out further states, from −1.0 up."]}}